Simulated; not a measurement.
{"formula": "KMgRuCl6", "space_group": "P312", "property": "electric field gradients and quadrupole couplings", "method": {"name": "r²SCAN+rVV10", "program": "dft", "known_error": "In our tests on 74 crystals, none a known magnet or with a U, 83 quadrupole couplings lay typically 10% from the measured ones, but small ones can be far off, and in four salts with nearly degenerate d orbitals Fe's Mössbauer splittings were mostly 1.6 to 3 times too large."}, "notes": ["The gradients are for atoms at rest. Vzz is the tensor's principal value of largest size. A coupling is the size of eQVzz/h, for the isotope's tabulated quadrupole moment Q (Stone, IAEA, INDC(NDS)-0833, 2021).", "The remaining notes are on the crystal's structure and ground state.", "Without a U, the gap in r²SCAN+rVV10 of a compound with moments on an open d shell can be several times too narrow.", "r²SCAN+rVV10 can choose the wrong magnetic order, or give one to a crystal that really has none."], "caution": "The crystal's structure or ground state is in some doubt; see the notes after the results.", "structure": {"cell": {"a": 6.279, "c": 6.85}, "sites": [["K", "1a", 0, 0, 0], ["Mg", "1d", "1/3", "2/3", 0.5], ["Ru", "1f", "2/3", "1/3", 0.5], ["Cl", "6l", 0.3731, 0.014, 0.2983]], "relaxed_in": "r²SCAN+rVV10", "starting_structure": "a calculated one from the Alexandria database"}, "values": {"sites": {"K": {"Vzz_1e21_V_per_m2": -1.33, "asymmetry": 0.02, "isotope": "39K", "quadrupole_coupling_size_MHz": 1.94, "highest_NQR_line_MHz": 0.968}, "Mg": {"Vzz_1e21_V_per_m2": 0.23, "asymmetry": 0.55, "isotope": "25Mg", "quadrupole_coupling_size_MHz": 1.09, "highest_NQR_line_MHz": 0.311}, "Ru": {"Vzz_1e21_V_per_m2": 17.0, "asymmetry": 0.69, "isotope": "101Ru", "quadrupole_coupling_size_MHz": 189, "highest_NQR_line_MHz": 52.6}, "Cl": {"Vzz_1e21_V_per_m2": 14.1, "asymmetry": 0.62, "Vzz_axis": "towards a neighbouring Ru", "isotope": "35Cl", "quadrupole_coupling_size_MHz": 27.9, "highest_NQR_line_MHz": 14.9}}}, "ground_state": {"method": "r²SCAN+rVV10", "program": "dft", "energy_above_hull_meV_per_atom": 29, "magnetic_order": "antiferromagnetic", "kind_of_order_is_decided_in_this_method": false}, "notes_on_the_results": {"notes": ["By Löwdin's projections, Cl's p orbital along the axis of Vzz holds 1.68 electrons, and the two across it 1.94 each on average. These counts move charge from anions to cations, so they compare only between sites with like neighbours, and to about 0.03 electron. In our tests such counts followed large changes of a gradient, but not always those of about 10%.", "The gradients are those of the magnetic state, whose order, uneven filling of the orbitals or slight distortion can give a site a gradient or an asymmetry that the structure's symmetry forbids. Where it makes a site's atoms differ, the largest is given. Vzz runs from +13.5 to +14.1 at Cl. An NQR line leaves out the hyperfine field of that order, which would split it.", "The remaining notes are on the crystal's structure and ground state.", "The magnetic order is undecided, since the lowest states are too close to rank with confidence.", "In its magnetic order, a distortion strains the crystal by up to 0.4% and shifts atoms by up to 0.03 Å, which is averaged out in the structure that is given.", "The ground state leaves out spin–orbit coupling, which is strong on Ru, and can change or remove the moments, and with them the order and any gap."]}, "run_times": {"this_property": ["r²SCAN+rVV10 single point with electric field gradients (36 atoms, 48 k-points, spin-polarised): 6.1 min on 16 vCPUs (Intel Xeon).", "r²SCAN+rVV10 single point (36 atoms, 48 k-points, spin-polarised): 5.9 min on 16 vCPUs (Intel Xeon).", "Together these used 3.2 vCPU-hours."]}}